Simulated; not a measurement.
{"formula": "Ca4Ga2Sn5", "space_group": "P2/m", "property": "Mössbauer parameters", "of": {"nucleus": "119Sn"}, "method": {"name": "r²SCAN", "program": "dft", "known_error": "In our tests its isomer shifts missed 27 measured ones by 0.12 mm/s on average, and its splittings were typically a quarter off, and too large for tin(II)."}, "notes": ["The parameters are for atoms at rest. Velocities are for the γ ray of 23.87 keV. The splitting has the sign of eQVzz, for the excited level's tabulated quadrupole moment Q of −132 mb (Stone, IAEA, INDC(NDS)-0833, 2021). A site's number counts its element's sites in the structure's order.", "The isomer shift is against CaSnO₃ or SnO₂, from the density at the nucleus by a straight line that is fitted to the measured shifts of 27 sites. How well it ranks similar crystals hasn't been tested.", "Spin–orbit coupling is left out, which can move the gradients at and beside Sn. In our tests it moved some heavy elements' by next to nothing, and Bi's in Bi₂Se₃ by over half.", "Where the asymmetry is near 1, the signs and Vzz's axis say little."], "structure": {"cell": {"a": 7.962, "b": 3.482, "c": 10.217, "beta": 93.49}, "sites": [["Ca", "2m", 0.2249, 0, 0.5636], ["Ca", "2m", 0.326, 0, 0.1127], ["Ga", "2n", 0.4415, 0.5, 0.3743], ["Sn", "1b", 0, 0.5, 0], ["Sn", "2n", 0.0823, 0.5, 0.3041], ["Sn", "2n", 0.3193, 0.5, 0.8294]], "relaxed_in": "r²SCAN", "starting_structure": "a calculated one from the Alexandria database"}, "values": {"sites": {"Sn1": {"isomer_shift_mm_per_s": 2.37, "quadrupole_splitting_mm_per_s": 1.28, "Vzz_1e21_V_per_m2": -13.6, "asymmetry": 0.92, "Vzz_axis": "at 66° to its shortest bond (to Sn)"}, "Sn2": {"isomer_shift_mm_per_s": 2.25, "quadrupole_splitting_mm_per_s": 1.33, "Vzz_1e21_V_per_m2": -16.0, "asymmetry": 0.19, "Vzz_axis": "at 76° to its shortest bond (to Ga)"}, "Sn3": {"isomer_shift_mm_per_s": 2.22, "quadrupole_splitting_mm_per_s": 1.29, "Vzz_1e21_V_per_m2": -15.6, "asymmetry": 0.03, "Vzz_axis": "at 72° to its shortest bond (to Ga)"}}, "mean_isomer_shift_mm_per_s": 2.26}, "ground_state": {"method": "r²SCAN", "program": "dft", "energy_above_hull_meV_per_atom": 125, "magnetic_order": "none"}, "notes_on_the_results": {"notes": ["At Sn1, a coarser mesh of k-points changes the quadrupole splitting by 0.10 mm/s.", "By Löwdin's projections, Sn1's valence shell holds 1.51 s and 2.64 p electrons, of which the p orbital along the axis of Vzz holds 0.99 electrons, and the two across it 0.82 each on average; Sn2's valence shell holds 1.47 s and 2.78 p electrons, of which the p orbital along the axis of Vzz holds 1.07 electrons, and the two across it 0.85 each on average; Sn3's valence shell holds 1.46 s and 2.81 p electrons, of which the p orbital along the axis of Vzz holds 1.10 electrons, and the two across it 0.86 each on average. These counts move charge from anions to cations, so they compare only between sites with like neighbours, and to about 0.03 electron. In our tests such counts followed large changes of a gradient, but not always those of about 10%. In a few test crystals an s electron was worth about +3.6 mm/s of shift, and a p electron −0.4."]}, "run_times": {"this_property": ["r²SCAN single point with electric field gradients, 2 runs (11 atoms): 19 s (320 k-points) and 42 s (630 k-points) on 16 vCPUs (Intel Xeon).", "r²SCAN single point (11 atoms, 320 k-points): 21 s on 16 vCPUs (Intel Xeon).", "Together these used 22 vCPU-minutes."]}}